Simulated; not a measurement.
{"formula": "K3Cr(OH)6", "space_group": "R-3c", "property": "orbital make-up of the electronic states", "method": {"name": "r²SCAN+U (U = 1 eV on Cr), with Löwdin's projections of the states", "program": "our DFT code", "known_error": "In our tests on eleven compounds of Cr to Ni, VASP's U, which acts on other orbitals than our DFT code's, gave the d states 1 to 9 points more of the valence edge, in one made the lowest empty state another band's, and moved the d states' centre up by up to 0.4 eV and the anion's p down by up to 0.6 in the five where those were compared, while another choice of orbitals often changes a share by 10 to 60% of itself."}, "notes": ["Our DFT code projects the states on free atoms' orbitals, made orthogonal by Löwdin's method, and our own script averages over energy, so counts and shares are approximate.", "A shell's centre is the mean energy of the middle 80% of its filled states, over all its element's atoms, and its marks are the means around their 10% and 90% points. Its count includes its share of the bonds, so a formally empty shell has one too.", "What a shell has below the lowest energy that is counted, as in the 2s bands of N, O and F, is left out, so its count can be short.", "Energies are from the valence-band top, and states are counted down to −12 eV, or −17 for K 3p. A shell may have gaps between its marks, so its centre is a mean and needn't be a level. Weight in a distant band can pull a mark far out, and the centre too.", "The U lowers the filled states of the shell that it acts on and raises the empty ones, so these figures depend on its size.", "The shares of the highest filled and the lowest empty state are means over any states that are degenerate with them. Those within 0.3 eV can differ, since a flatter band nearby can outweigh that state.", "The remaining notes are on the crystal's structure and ground state.", "In our tests on oxides, the gap in r²SCAN with a U missed measured ones by 0.5 eV on average, and was about as often too wide as too narrow.", "r²SCAN+U can choose the wrong magnetic order, or give one to a crystal that really has none."], "caution": "Some of these results are doubtful; see the notes after them.", "structure": {"cell": {"a": 10.644, "c": 11.082}, "sites": [["K", "18e", 0.3777, 0, 0.25], ["Cr", "6b", 0, 0, 0], ["O", "36f", 0.0127, 0.1595, 0.3934], ["H", "36f", 0.0605, 0.1547, 0.3214]], "relaxed_in": "r²SCAN+U (U = 1 eV on Cr)", "starting_structure": "a calculated one from the Materials Project"}, "values": {"filled_shells": {"K 3p": {"electrons_per_atom": 6.0, "centre_eV": -12.36, "lower_mark_eV": -12.5, "upper_mark_eV": -12.2}, "Cr 3d": {"electrons_per_atom": 4.0, "centre_eV": -1.62, "lower_mark_eV": -4.8, "upper_mark_eV": 0.0}, "O 2p": {"electrons_per_atom": 5.1, "centre_eV": -3.09, "lower_mark_eV": -6.0, "upper_mark_eV": -1.4}, "H 1s": {"electrons_per_atom": 0.3, "centre_eV": -5.88, "lower_mark_eV": -6.6, "upper_mark_eV": -4.3}}, "shares_within_0.3_eV_of_the_valence_band_top_percent": {"Cr 3d": 62, "O 2p": 33, "H 1s": 2, "the rest": 4}, "shares_within_0.3_eV_of_the_conduction_band_bottom_percent": {"H 1s": 16, "O 2p": 9, "Cr 3d": 2, "the rest": 73}, "shares_of_the_highest_filled_state_percent": {"Cr 3d": 60, "O 2p": 35, "H 1s": 1, "the rest": 4}, "shares_of_the_lowest_empty_state_percent": {"H 1s": 14, "O 2p": 7, "Cr 3d": 1, "the rest": 78}}, "ground_state": {"method": "r²SCAN+U", "program": "our DFT code", "energy_above_hull_meV_per_atom": 0, "magnetic_order": "antiferromagnetic"}, "notes_on_the_results": {"notes": ["The highest energy at which K 3p holds most of the states is −12.16 eV, and the next band begins 5.15 eV above that.", "The rest of the states lies in shells that aren't named, such as most elements' outer s, or in no orbital, as between the atoms. At the conduction-band bottom it is so large that the named shells are a poor description. Most metals' empty p shells aren't projected on, so their neighbours' counts and shares take in part of that weight."]}, "run_times": {"this_property": ["Our DFT code, r²SCAN+U single point with density of states (32 atoms, 4×4×4 k-mesh, 8×8×8 k-mesh for the density of states, spin-polarised): 62 s on 16 vCPUs (AMD EPYC)."]}}